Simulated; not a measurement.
{"formula": "Sr2CaAsN", "space_group": "Imma", "property": "Seebeck coefficient against doping and temperature", "of": {"carriers": "holes"}, "method": {"name": "Boltzmann equation at a constant relaxation time, on HSE06's bands with spin–orbit coupling", "program": "The DFT code and BoltzTraP2 26.3.1", "known_error": "In our tests on 16 doped crystals with gaps under 1 eV in r²SCAN, it missed 66 measured coefficients by 20 μV/K in the median, and nine in ten by under 70. Our tests had bands that were fitted to HSE06's levels at fewer k-points."}, "notes": ["Each mass is that of one parabolic band with as many holes and the same conductivity or Seebeck coefficient.", "The values without an axis are for grains of all orientations side by side.", "While one sign of carrier conducts, the coefficient depends on how the relaxation time changes with energy, and not on its length. The second set of values has scattering in proportion to the density of states, which in doped crystals missed measurements by more, nearly always falling short, and sometimes had the wrong sign.", "Doping only moves the Fermi level in the static crystal's bands, which is crude at 10²¹ per cm³. Phonon drag and polarons are left out, and whether the crystal can be so doped or so heated isn't calculated."], "caution": "The crystal's structure or ground state is in some doubt; see the notes after the results.", "structure": {"cell": {"a": 7.134, "b": 9.409, "c": 7.241}, "sites": [["Sr", "8g", 0.25, 0.0302, 0.25], ["Ca", "4e", 0, 0.25, 0.9323], ["As", "4e", 0, 0.25, 0.516], ["N", "4a", 0, 0, 0]], "relaxed_in": "r²SCAN+rVV10", "starting_structure": "a calculated one, made by putting other elements into a structure from the Materials Project or the Crystallography Open Database and relaxing it with the learned potential PET-OMat"}, "values": {"net_doping_per_cm3": [1e+18, 1e+19, 1e+20, 1e+21], "seebeck_coefficient_microvolt_per_K": {"300 K": [376, 192, 81, 44], "600 K": [505, 314, 163, 86], "900 K": [600, 409, 236, 121]}, "seebeck_coefficient_with_scattering_by_density_of_states_microvolt_per_K": {"300 K": [310, 128, 14, 8], "600 K": [410, 217, 59, 14], "900 K": [472, 286, 110, 23]}, "seebeck_coefficient_by_axis_microvolt_per_K": {"a": {"300 K": [366, 181, 64, 43], "600 K": [482, 290, 140, 84], "900 K": [575, 383, 214, 118]}, "b": {"300 K": [389, 207, 98, 40], "600 K": [528, 335, 176, 76], "900 K": [614, 420, 241, 109]}, "c": {"300 K": [394, 211, 97, 50], "600 K": [539, 347, 192, 98], "900 K": [636, 446, 268, 135]}}, "conductivity_over_relaxation_time_1e18_per_ohm_m_s": {"300 K": [0.071, 0.66, 4.7, 31], "600 K": [0.053, 0.51, 4.3, 30], "900 K": [0.042, 0.41, 3.8, 28]}, "conductivity_over_relaxation_time_by_axis_1e18_per_ohm_m_s": {"a": {"300 K": [0.13, 1.2, 7.1, 35], "600 K": [0.087, 0.83, 6.1, 34], "900 K": [0.061, 0.6, 5.1, 33]}, "b": {"300 K": [0.043, 0.41, 3.7, 26], "600 K": [0.037, 0.37, 3.4, 24], "900 K": [0.032, 0.32, 3.0, 22]}, "c": {"300 K": [0.038, 0.37, 3.3, 31], "600 K": [0.034, 0.34, 3.3, 30], "900 K": [0.032, 0.32, 3.1, 29]}}, "undoped_seebeck_coefficient_microvolt_per_K": {"600 K": -312, "900 K": -235}, "undoped_seebeck_coefficient_with_scattering_by_density_of_states_microvolt_per_K": {"600 K": -665, "900 K": -504}, "undoped_seebeck_coefficient_by_axis_microvolt_per_K": {"a": {"600 K": -228, "900 K": -210}, "b": {"600 K": -108, "900 K": -106}, "c": {"600 K": -557, "900 K": -350}}, "undoped_conductivity_over_relaxation_time_1e18_per_ohm_m_s": {"600 K": 6.4e-05, "900 K": 0.0042}, "undoped_conductivity_over_relaxation_time_by_axis_1e18_per_ohm_m_s": {"a": {"600 K": 9.4e-05, "900 K": 0.0058}, "b": {"600 K": 3.5e-05, "900 K": 0.0025}, "c": {"600 K": 6.2e-05, "900 K": 0.0042}}, "undoped_carriers_of_each_sign_per_cm3": {"600 K": 410000000000000.0, "900 K": 3.2e+16}, "fermi_level_below_the_valence_band_top_eV": {"300 K": [-0.05, 0.02, 0.14, 0.37], "600 K": [-0.17, -0.04, 0.11, 0.36], "900 K": [-0.32, -0.14, 0.06, 0.33]}, "conductivity_mass_in_electron_masses": {"300 K": [0.4, 0.43, 0.6, 0.92], "600 K": [0.53, 0.55, 0.66, 0.95], "900 K": [0.67, 0.68, 0.75, 1.0]}, "seebeck_mass_in_electron_masses": {"300 K": [0.4, 0.42, 0.6, 1.5], "600 K": [0.55, 0.57, 0.74, 1.5], "900 K": [0.79, 0.8, 0.94, 1.5]}, "highest_power_factor_over_relaxation_time_1e10_W_per_m_K2_s": {"300 K": 6.0, "600 K": 22, "900 K": 41}, "doping_at_that_power_factor_per_cm3": {"300 K": 1e+21, "600 K": 1e+21, "900 K": 1e+21}, "seebeck_coefficient_at_that_power_factor_microvolt_per_K": {"300 K": 44, "600 K": 86, "900 K": 121}, "with_a_coefficient_of_at_least_100_microvolt_per_K": {"highest_power_factor_over_relaxation_time_1e10_W_per_m_K2_s": {"300 K": 2.7, "600 K": 20}, "doping_at_that_power_factor_per_cm3": {"300 K": 5e+19, "600 K": 6e+20}, "seebeck_coefficient_at_that_power_factor_microvolt_per_K": {"300 K": 101, "600 K": 101}}, "gap_of_these_bands_eV": 1.09}, "ground_state": {"method": "r²SCAN+rVV10", "program": "dft", "energy_above_hull_meV_per_atom": 16, "magnetic_order": "none"}, "notes_on_the_results": {"notes": ["HSE06's levels were calculated at every k-point. A rough fit to them, from r²SCAN's bands, served only to choose the first of those k-points.", "The bands have a gap of 1.09 eV, against a gap of 0.73 eV in r²SCAN with spin–orbit coupling.", "Within 0.3 eV of their top, the valence bands have maxima at Γ (one valley), at Γ (one valley, 0.14 eV lower) and at Γ (one valley, 0.25 eV lower).", "The sums count the calculated bands' states within 1.2 eV of the band edges, with BoltzTraP2's limit on the Fermi function's argument (fd._FD_XMAX) set to 60. For the second set, our script finds the mean squared velocity at each energy in bins of 0.005 meV, on up to eight randomly shifted k-meshes.", "BoltzTraP2 interpolated the bands from 101 k-points that symmetry leaves distinct, and misses further points near the edges by about 1 meV. As a check, the sums were repeated with those further points in the interpolation, with other random shifts. That changes the given tables of Seebeck coefficients and conductivities by 1% or less, with a coefficient's size taken as at least 86 μV/K and at most 500.", "The undoped values hang on the gap, and the coefficient above all on the assumption that electrons and holes have the same relaxation time. At 600 and 900 K they hold only for a perfect crystal, since a real one's defects can outnumber so few carriers. At 300 K so few carriers cross the gap that they aren't given.", "The highest power factor is sought among the dopings of 10¹⁷ to 10²¹ per cm³ that give the coefficient the carriers' own sign, and leave the Fermi level within 0.5 eV of the gap. At 300, 600 and 900 K it is still rising at one of those limits. At 300 and 600 K its coefficient is under 100 μV/K in size, so the carriers' own conduction of heat would leave a poor thermoelectric.", "The remaining notes are on the crystal's structure and ground state.", "At its size, the gap in r²SCAN+rVV10 is typically 20 to 40% too narrow, by our tests, and can be under half the real one."]}, "run_times": {"this_property": ["r²SCAN single point, 2 runs (10 atoms): 4 s (48 k-points) and 9 s (192 k-points) on 4 vCPUs.", "r²SCAN single point with band energies (10 atoms, 108 k-points, bands at 95 k-points): 5 s on 16 vCPUs (AMD EPYC).", "r²SCAN single point with band energies (10 atoms, 108 k-points, bands at 4 k-points): 9 s on 4 vCPUs (Intel Xeon 6975P-C).", "r²SCAN+SOC single point with band energies, 6 runs (10 atoms, 72 k-points): from 7 s (bands at 6 k-points) to 19 s (bands at 38 k-points) on 16 vCPUs, summing to 76 s.", "Gaussian-process model of a hybrid's correction to the bands, 4 runs: 1 s each on 4 vCPUs (AMD EPYC), summing to 4 s.", "HSE06+SOC single point with band energies, 3 runs (10 atoms, 16 k-points, light settings): from 61 s (bands at 16 k-points) to 68 s (bands at 21 k-points) on 16 vCPUs (AMD EPYC), summing to 3.2 min.", "HSE06+SOC single point with band energies (10 atoms, 16 k-points, bands at 125 k-points, light settings): 23 min on 16 vCPUs (Intel Xeon).", "BoltzTraP2, band interpolation and Boltzmann transport, 2 runs (10 atoms, 8 bands): 24 s (101 irreducible k-points) and 28 s (125 irreducible k-points) on 4 vCPUs (AMD EPYC).", "BoltzTraP2, band interpolation and search for valleys (10 atoms, 8 bands, 101 irreducible k-points): 10 s on 4 vCPUs (AMD EPYC).", "Together these used 7.4 vCPU-hours."]}}